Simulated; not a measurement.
{"formula": "Gd3YV4O16", "space_group": "C222", "property": "Mössbauer parameters", "of": {"nucleus": "155Gd"}, "method": {"name": "r²SCAN", "program": "dft", "known_error": "In our tests its isomer shifts missed 17 measured ones by 0.02 mm/s on average, of a range of 0.7."}, "notes": ["The parameters are for atoms at rest. Velocities are for the γ ray of 86.5 keV. The coupling is eQVzz, for the ground level's tabulated quadrupole moment Q of +1270 mb (Stone, IAEA, INDC(NDS)-0833, 2021). A site's number counts its element's sites in the structure's order.", "The isomer shift is against a source in SmPd₃, from the density at the nucleus by a straight line that is fitted to the measured shifts of 17 sites. Thirteen of those sites are in closely related silicides, and none is in an oxide. In our tests on three metals, Vzz was 0.4 to 1.6 times the measured one.", "Spin–orbit coupling is left out, which can move the gradients at and beside Gd. In our tests it moved some heavy elements' by next to nothing, and Bi's in Bi₂Se₃ by over half.", "The gradients are those of the magnetic state, whose order, uneven filling of the orbitals or slight distortion can give a site a gradient or an asymmetry that the structure's symmetry forbids.", "The remaining notes are on the crystal's structure and ground state.", "In a wide-gap oxide of Ti, V, Nb, Ta, Mo or W, the gap in r²SCAN is typically 0 to 15% below the measured edge of absorption, by our tests.", "r²SCAN can choose the wrong magnetic order, or give one to a crystal that really has none."], "caution": "The crystal's structure or ground state is in some doubt; see the notes after the results.", "values": {"sites": {"Gd1": {"isomer_shift_mm_per_s": 0.6, "quadrupole_coupling_mm_per_s": 2.2, "Vzz_1e21_V_per_m2": 4.99, "asymmetry": 0.23, "Vzz_axis": "along a"}, "Gd2": {"isomer_shift_mm_per_s": 0.59, "quadrupole_coupling_mm_per_s": 3.04, "Vzz_1e21_V_per_m2": 6.9, "asymmetry": 0.0, "Vzz_axis": "at 81° to its shortest bond (to O)"}}, "mean_isomer_shift_mm_per_s": 0.6}, "structure": {"cell": {"a": 6.326, "b": 10.171, "c": 10.174}, "sites": [["Gd", "2a", 0, 0, 0], ["Gd", "4k", 0.25, 0.25, 0.2512], ["Y", "2c", 0.5, 0, 0.5], ["V", "2b", 0, 0.5, 0], ["V", "2d", 0, 0, 0.5], ["V", "4k", 0.25, 0.25, 0.7475], ["O", "8l", 0.0784, 0.1589, 0.8395], ["O", "8l", 0.0785, 0.3423, 0.6562], ["O", "8l", 0.1722, 0.4086, 0.0913], ["O", "8l", 0.1737, 0.0908, 0.4091]], "relaxed_in": "r²SCAN", "starting_structure": "a calculated one from the Materials Project"}, "ground_state": {"method": "r²SCAN", "program": "dft", "energy_above_hull_meV_per_atom": 1, "magnetic_order": "ferrimagnetic", "kind_of_order_is_decided_in_this_method": false}, "notes_on_the_results": {"notes": ["No hyperfine field is given, since in our tests at Eu and Gd its contact part was 3 to 8 times the whole measured field.", "The remaining notes are on the crystal's structure and ground state.", "The magnetic order is undecided, since the lowest states are too close to rank with confidence."]}, "run_times": {"this_property": ["r²SCAN single point with electric field gradients (24 atoms, 120 k-points, spin-polarised): 1.9 min on 16 vCPUs (Intel Xeon)."]}}